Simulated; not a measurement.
{"formula": "Ca8Pt2Au", "space_group": "Cm", "property": "Mössbauer parameters", "of": {"nucleus": "197Au"}, "method": {"name": "r²SCAN", "program": "dft", "known_error": "Those of linear gold(I) were 11 to 38% too small, and those of square-planar gold(III) up to 1.9 mm/s off, most of all where the measured one is near zero."}, "notes": ["Spin–orbit coupling is left out, which can move the gradients at and beside Pt and Au. In our tests it moved some heavy elements' by next to nothing, and Bi's in Bi₂Se₃ by over half.", "Where the asymmetry is near 1, the signs and Vzz's axis say little.", "The line was fitted to shifts from −1.47 to +2.45 mm/s, so one outside that range may be further off."], "structure": {"cell": {"a": 8.868, "b": 12.993, "c": 6.066, "beta": 105.87}, "sites": [["Ca", "2a", 0, 0, 0], ["Ca", "2a", 0.264, 0, 0.6021], ["Ca", "4b", 0.1271, 0.2733, 0.7945], ["Ca", "4b", 0.3317, 0.3664, 0.3817], ["Ca", "4b", 0.4281, 0.1346, 0.1958], ["Pt", "4b", 0.1332, 0.186, 0.3039], ["Au", "2a", 0.6308, 0, 0.9671]], "relaxed_in": "r²SCAN", "starting_structure": "a calculated one from the Alexandria database"}, "values": {"sites": {"Au": {"isomer_shift_mm_per_s": null, "quadrupole_splitting_mm_per_s": 1.11, "Vzz_1e21_V_per_m2": 9.15, "asymmetry": 0.98}}}, "ground_state": {"method": "r²SCAN", "program": "dft", "energy_above_hull_meV_per_atom": 74, "magnetic_order": "none"}, "notes_on_the_results": {"notes": ["The parameters are for atoms at rest. Velocities are for the γ ray of 77.3 keV. The splitting has the sign of eQVzz, for the ground level's tabulated quadrupole moment Q of +547 mb (Stone, IAEA, INDC(NDS)-0833, 2021).", "At Au the isomer shift comes out as +6.63 mm/s.", "At Au the asymmetry is so near 1 that the quadrupole splitting and Vzz have no sign.", "By Löwdin's projections in the DFT code, Au's d orbitals hold 9.70 electrons, and dxy + dx²−y² − (dxz + dyz)/2 − dz² is 0.00, with z along the axis of Vzz. These counts move charge from anions to cations, so they compare only between sites with like neighbours, and to about 0.03 electron. A positive imbalance makes Vzz more positive, but uneven p orbitals, which aren't counted, often outweigh it.", "The isomer shift is against a source in Pt, from the density at the nucleus by a straight line that is fitted to the measured shifts of 12 sites. It misses those by nearly a fifth of their range, so the shift isn't given as a value."]}, "run_times": {"this_property": ["r²SCAN single point with electric field gradients (11 atoms, 640 k-points): 5.0 min on 4 vCPUs (Intel Xeon).", "r²SCAN single point with electric field gradients on a coarser k-mesh as a check (11 atoms, 288 k-points): 2.3 min on 4 vCPUs (Intel Xeon).", "r²SCAN single point (11 atoms, 288 k-points): 33 s on 16 vCPUs (Intel Xeon).", "Together these used 38 vCPU-minutes."]}}